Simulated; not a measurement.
{"formula": "La2Ni4GaSn3", "space_group": "P-4m2", "property": "electric field gradients and quadrupole couplings", "method": {"name": "r²SCAN", "program": "our DFT code", "known_error": "In our tests on 74 crystals, 83 quadrupole couplings of various elements lay typically 10% from the measured ones, and within 25% four times in five, though small ones can be far off."}, "notes": ["The gradients are for atoms at rest. Vzz is the tensor's principal value of largest size. A coupling is the size of eQVzz/h, for the isotope's tabulated quadrupole moment Q (Stone, IAEA, INDC(NDS)-0833, 2021). A site's number counts its element's sites in the structure's order.", "Spin–orbit coupling is left out, which can move the gradients at and beside Sn. In our tests it moved some heavy elements' by next to nothing, and Bi's in Bi₂Se₃ by over half."], "caution": "Some of these results are doubtful; see the notes after them.", "structure": {"cell": {"a": 4.403, "c": 10.129}, "sites": [["La", "2g", 0, 0.5, 0.2484], ["Ni", "1a", 0, 0, 0], ["Ni", "1b", 0.5, 0.5, 0], ["Ni", "2g", 0, 0.5, 0.6227], ["Ga", "1c", 0.5, 0.5, 0.5], ["Sn", "1d", 0, 0, 0.5], ["Sn", "2g", 0, 0.5, 0.8735]], "relaxed_in": "r²SCAN", "starting_structure": "a calculated one from the Alexandria database"}, "values": {"sites": {"La": {"Vzz_1e21_V_per_m2": 3.56, "asymmetry": 0.21, "isotope": "139La", "quadrupole_coupling_size_MHz": 17.7, "highest_NQR_line_MHz": 3.78}, "Ni1": {"Vzz_1e21_V_per_m2": 0.24, "asymmetry": 0.0, "isotope": "61Ni", "quadrupole_coupling_size_MHz": 0.956, "highest_NQR_line_MHz": 0.478}, "Ni2": {"Vzz_1e21_V_per_m2": 0.24, "asymmetry": 0.0, "isotope": "61Ni", "quadrupole_coupling_size_MHz": 0.951, "highest_NQR_line_MHz": 0.476}, "Ni3": {"Vzz_1e21_V_per_m2": 1.49, "asymmetry": 0.39, "isotope": "61Ni", "quadrupole_coupling_size_MHz": 5.84, "highest_NQR_line_MHz": 2.99}, "Ga": {"Vzz_1e21_V_per_m2": -3.9, "asymmetry": 0.0, "Vzz_axis": "along c", "isotope": "69Ga", "quadrupole_coupling_size_MHz": 16.1, "highest_NQR_line_MHz": 8.05}, "Sn1": {"Vzz_1e21_V_per_m2": -9.97, "asymmetry": 0.0}, "Sn2": {"Vzz_1e21_V_per_m2": 1.67, "asymmetry": 0.18}}}, "ground_state": {"method": "r²SCAN", "program": "our DFT code", "energy_above_hull_meV_per_atom": 16, "magnetic_order": "none"}, "notes_on_the_results": {"notes": ["By Löwdin's projections, Ga's p orbital along the axis of Vzz holds 0.89 electrons, and the two across it 0.74 each on average. These counts move charge from anions to cations, so they compare only between sites with like neighbours, and to about 0.03 electron. In our tests an imbalance of under 0.2 electron followed the gradient poorly.", "The gradient at Ni1, Ni2 and Ni3 is less sure than the known error says. In our repeats of gradients over 0.3 × 10²¹ V/m² that passed our other checks, our DFT code's and VASP's sizes differed by over a quarter at 17 of 48 sites of Ni and 12 of 44 of Ir, against 4% of all others.", "At La, Ni1, Ni2, Ni3, Sn1 and Sn2, a coarser mesh of k-points may change the gradient by up to a quarter, or by 0.04 × 10²¹ V/m² where it is small."]}, "run_times": {"this_property": ["Our DFT code, r²SCAN single point with electric field gradients (10 atoms, 2,028 k-points): 54 s on 16 vCPUs (AMD EPYC).", "Our DFT code, r²SCAN single point with electric field gradients (10 atoms, 968 k-points): 81 s on 4 vCPUs (AMD EPYC).", "Our DFT code, r²SCAN single point (10 atoms, 432 k-points): 55 s on 4 vCPUs (AMD EPYC).", "Together these used 23 vCPU-minutes."]}}